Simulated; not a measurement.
{"material": "amorphous SiO₂/largely crystalline HfO₂ with an oxide layer of 75% Sn and 25% Li", "family": "dipole layers between amorphous silica and largely crystalline hafnia", "design": {"dopant": "Sn", "codopant": "Li", "share": 25}, "added_cations_1e14_per_cm2": {"Li": 1.81, "Sn": 5.44}, "method": "Learned potentials made this structure. NEP89 quenched the two films, and PET-MAD relaxed them, and then, with every mass set to 25 u, melted the middle of the stack at 5000 K, held it at 3200 K for 4.5 ps, cooled it to 1400 K in 9 ps and then to 100 K, and relaxed it. r²SCAN at 500 eV (PAW, Γ point, dipole correction) then relaxed it for up to 12 steps, towards 0.12 eV/Å. Atoms tagged 0 stayed where the potentials put them, and those tagged 2 moved as one body. The undoped stacks' and crystalline oxides' values were calculated beforehand in the DFT code, with the same PAW files. A threshold shift is the vacuum step of a blank, which is the same stack with a layer of HfO₂, less this stack's.", "check_against_measurements": "This method missed its check: for six elements, differences between mean shifts were 0.32 V off, where 0.25 was allowed and predicting no change gives 0.44. That supports a large change's direction, and not its size. The other quantities are unchecked. No measured shift was compared for Li. No measured shift was compared for Sn.", "limits": "There is no silicon channel, gate metal or fixed charge, and the layer was put at the interface by hand. The potentials have no explicit long-range electrostatics. PET-MAD's energies favour large dipoles more than r²SCAN's do, so it probably exaggerates differences between layers. The slab's free faces can set its gap. The melt's height is fixed by an assumed volume for each oxide, which the added thickness mostly repeats.", "note": "This is one small glass. Its step scatters from glass to glass by 0.6 to 1.2 V, depending on the layer, so only the mean of many is a prediction. A state's shares are as the DFT code divides it among the atoms, and another division would give other shares.", "zero_of_the_shifts": "The blank only adds HfO₂ to HfO₂, which should shift nothing, yet its vacuum step lies 0.26 ± 0.05 V from that of the stack with no layer, for an unknown cause. So the zero of these shifts is unsure by about that much, and those from the blank were mostly more negative than the measured ones.", "threshold_shift_of_all_cells_V": {"mean": -0.307, "standard_error": 0.076, "cells": 122, "mean_from_the_stack_with_no_layer": -0.059}, "r2SCAN": {"vacuum_step_hafnia_less_silica_eV": -0.254, "slab_gap_eV": 2.887, "highest_filled_state_shares": {"O": 0.94, "Si": 0.0, "Hf": 0.03, "Sn": 0.03, "Li": 0.01}, "lowest_empty_state_shares": {"O": 0.6, "Si": 0.03, "Hf": 0.04, "Sn": 0.31, "Li": 0.01}, "threshold_shift_V": -1.331, "largest_force_left_eV_per_angstrom": 0.119, "dopants": {"Li": {"effective_coordination_number": 2.93, "oxygen_bond_angstrom": 1.901, "share_of_its_oxygens_on_Si": 0.5, "share_of_its_oxygens_on_Hf": 0.67}, "Sn": {"effective_coordination_number": 4.99, "oxygen_bond_angstrom": 2.036, "share_of_its_oxygens_on_Si": 0.32, "share_of_its_oxygens_on_Hf": 0.6}}, "Si_O_Si_bridges": 44, "oxygens_on_one_Si": 8, "O_O_bonds": 0}, "structure_from_the_learned_potentials": {"cell_angstrom": [10.5, 10.5, 29.0], "elements": "O O Si O O O O Si O O O Si O O O Si O Si Si O O O O O O O Si O Si Si O O O Si O O Si O Si O Si O O O O Si O O Si O Si O O O O Si O O Si O O Si Si O O Si Si O Si Si O O O Hf O Hf O Hf Hf Hf Hf Hf O O O O O Hf O O O O O O O Hf O Hf O Hf O Hf O O Hf O Hf O Hf O O O Hf O O O O Hf O O O O O Hf O Hf Hf O O O Hf O Hf O O O O Hf O Hf O O O O Sn O Li Sn O O Li O Sn Sn O O O O Sn Sn O O O O O", "tags": "011101100111100111110100110110010101000001100110000011000111101100001101111222121222221211121211222122211122121111222122121211211211111122222121111111111111111111111", "positions_angstrom": [[8.967, 6.445, 8.356], [7.498, 0.948, 13.163], [1.064, 3.285, 12.057], [4.855, 6.756, 9.995], [9.405, 0.626, 8.242], [8.682, 6.373, 12.585], [9.102, 4.889, 10.406], [9.169, 3.607, 6.487], [5.308, 5.463, 5.528], [1.935, 7.556, 14.223], [6.095, 6.985, 12.363], [7.592, 7.44, 12.018], [4.373, 9.188, 12.858], [7.286, 8.563, 8.119], [1.901, 3.538, 7.768], [0.594, 0.269, 11.964], [8.706, 0.251, 10.846], [2.038, 4.333, 9.175], [9.693, 10.34, 9.619], [3.249, 9.556, 10.139], [4.008, 9.13, 7.608], [3.627, 4.667, 9.273], [6.119, 5.39, 7.96], [0.86, 5.498, 9.029], [4.09, 1.056, 11.632], [6.247, 10.336, 10.992], [3.455, 10.267, 8.604], [8.991, 4.272, 18.065], [3.541, 9.976, 11.728], [6.698, 5.622, 6.409], [3.082, 10.198, 5.446], [0.616, 0.048, 10.348], [2.336, 0.606, 7.78], [7.57, 10.389, 11.957], [7.866, 4.524, 6.062], [0.347, 1.843, 12.138], [9.377, 0.523, 6.615], [7.292, 7.122, 6.053], [1.704, 3.716, 6.166], [3.676, 7.601, 5.313], [1.979, 0.696, 6.185], [2.07, 10.162, 12.401], [5.386, 4.719, 11.408], [3.804, 6.419, 7.492], [4.608, 0.813, 9.126], [3.289, 6.584, 14.049], [6.19, 2.429, 10.734], [8.884, 2.026, 6.162], [8.414, 7.812, 9.03], [9.402, 3.874, 8.072], [4.685, 5.792, 8.684], [0.396, 0.261, 6.037], [1.664, 3.535, 10.557], [2.168, 3.254, 13.232], [2.661, 4.949, 5.603], [9.754, 5.168, 8.977], [0.123, 4.007, 5.804], [10.445, 4.372, 12.509], [6.268, 3.515, 11.95], [3.543, 6.324, 12.43], [7.717, 7.478, 10.422], [7.172, 8.71, 6.485], [9.013, 4.89, 12.006], [5.519, 2.99, 13.299], [8.358, 9.813, 6.116], [4.127, 9.036, 5.992], [3.829, 6.07, 5.91], [2.122, 2.226, 5.609], [4.907, 6.252, 11.553], [5.326, 1.087, 10.534], [5.762, 9.239, 5.819], [9.673, 8.77, 9.265], [7.287, 4.487, 19.973], [7.25, 3.07, 18.244], [1.963, 6.988, 17.677], [3.794, 9.429, 22.153], [0.292, 5.548, 23.632], [2.041, 1.593, 23.256], [3.864, 3.147, 18.349], [7.289, 4.185, 22.163], [5.583, 5.847, 19.453], [2.042, 6.845, 23.261], [9.032, 5.596, 21.681], [7.294, 7.993, 23.687], [9.029, 0.345, 21.669], [0.291, 7.991, 23.683], [5.479, 1.878, 17.93], [0.291, 4.182, 22.158], [0.303, 4.966, 15.334], [0.402, 1.655, 19.589], [5.091, 0.561, 14.935], [5.544, 8.315, 21.872], [5.394, 9.765, 18.081], [2.04, 5.594, 21.677], [0.341, 6.988, 19.83], [0.246, 8.437, 18.399], [7.289, 2.74, 23.685], [7.291, 9.431, 22.153], [9.038, 3.069, 21.869], [9.098, 5.766, 19.439], [9.04, 8.315, 21.869], [0.29, 9.43, 22.154], [7.286, 0.298, 23.627], [0.289, 4.434, 19.971], [7.036, 8.579, 17.951], [7.223, 9.704, 19.938], [9.037, 1.595, 23.255], [5.54, 3.069, 21.871], [2.119, 0.497, 19.618], [5.543, 5.597, 21.679], [2.024, 4.2, 18.025], [7.507, 2.68, 16.013], [0.17, 3.099, 18.222], [1.997, 0.67, 14.878], [3.793, 0.295, 23.626], [2.043, 3.066, 21.866], [0.292, 2.738, 23.678], [8.976, 0.471, 19.534], [5.538, 0.346, 21.667], [3.792, 7.99, 23.683], [7.259, 1.746, 19.788], [2.042, 8.316, 21.869], [7.445, 6.96, 19.239], [5.543, 6.844, 23.265], [3.786, 4.474, 19.977], [1.853, 3.628, 15.228], [5.539, 1.591, 23.256], [9.737, 6.785, 17.588], [5.552, 4.397, 18.058], [0.283, 0.298, 23.626], [5.504, 0.601, 19.602], [6.856, 8.836, 15.921], [2.018, 5.722, 19.509], [0.22, 9.711, 20.047], [3.675, 6.941, 19.663], [8.965, 1.768, 17.968], [7.288, 5.548, 23.643], [9.04, 6.846, 23.265], [3.788, 2.738, 23.685], [3.792, 4.182, 22.16], [2.038, 0.343, 21.673], [10.297, 9.942, 13.119], [3.791, 5.548, 23.635], [3.807, 1.802, 19.934], [1.229, 9.429, 14.448], [3.811, 9.698, 20.036], [3.764, 2.33, 13.037], [3.74, 8.383, 18.201], [5.399, 7.233, 17.883], [0.507, 2.586, 16.316], [9.273, 1.933, 16.114], [7.773, 8.92, 12.618], [5.226, 8.962, 14.829], [3.452, 0.805, 16.214], [2.879, 5.335, 14.948], [2.008, 9.476, 18.245], [4.646, 7.118, 14.716], [8.978, 9.458, 18.11], [6.515, 1.892, 14.61], [0.696, 6.648, 16.091], [3.648, 9.26, 16.17], [2.586, 1.457, 17.866], [7.781, 3.895, 12.382], [0.326, 8.633, 16.033], [3.605, 2.82, 15.999]]}, "structure_after_r2SCAN": {"cell_angstrom": [10.5, 10.5, 29.0], "elements": "O O Si O O O O Si O O O Si O O O Si O Si Si O O O O O O O Si O Si Si O O O Si O O Si O Si O Si O O O O Si O O Si O Si O O O O Si O O Si O O Si Si O O Si Si O Si Si O O O Hf O Hf O Hf Hf Hf Hf Hf O O O O O Hf O O O O O O O Hf O Hf O Hf O Hf O O Hf O Hf O Hf O O O Hf O O O O Hf O O O O O Hf O Hf Hf O O O Hf O Hf O O O O Hf O Hf O O O O Sn O Li Sn O O Li O Sn Sn O O O O Sn Sn O O O O O", "tags": "011101100111100111110100110110010101000001100110000011000111101100001101111222121222221211121211222122211122121111222122121211211211111122222121111111111111111111111", "positions_angstrom": [[8.967, 6.445, 8.356], [7.557, 0.975, 13.088], [1.045, 3.291, 11.981], [4.83, 6.818, 9.945], [9.405, 0.626, 8.242], [8.64, 6.34, 12.585], [9.066, 4.896, 10.385], [9.169, 3.607, 6.487], [5.308, 5.463, 5.528], [1.86, 7.664, 13.773], [6.065, 7.011, 12.355], [7.581, 7.433, 12.018], [4.329, 9.052, 12.626], [7.286, 8.563, 8.119], [1.901, 3.538, 7.768], [0.579, 0.304, 11.926], [8.754, 0.215, 10.83], [2.037, 4.34, 9.162], [9.727, 10.324, 9.596], [3.188, 9.535, 10.069], [4.008, 9.13, 7.608], [3.623, 4.677, 9.273], [6.119, 5.39, 7.96], [0.86, 5.498, 9.029], [4.141, 1.01, 11.595], [6.303, 10.33, 10.952], [3.455, 10.267, 8.604], [8.702, 4.284, 17.678], [3.5, 9.974, 11.621], [6.698, 5.622, 6.409], [3.082, 10.198, 5.446], [0.644, 0.066, 10.304], [2.336, 0.606, 7.78], [7.617, 10.37, 11.929], [7.866, 4.524, 6.062], [0.282, 1.876, 12.058], [9.377, 0.523, 6.615], [7.292, 7.122, 6.053], [1.704, 3.716, 6.166], [3.676, 7.601, 5.313], [1.979, 0.696, 6.185], [2.084, 10.255, 12.329], [5.575, 4.804, 11.186], [3.804, 6.419, 7.492], [4.608, 0.813, 9.126], [3.097, 6.57, 13.84], [6.22, 2.426, 10.609], [8.884, 2.026, 6.162], [8.414, 7.812, 9.03], [9.402, 3.874, 8.072], [4.685, 5.792, 8.684], [0.396, 0.261, 6.037], [1.644, 3.491, 10.485], [2.16, 3.275, 13.124], [2.661, 4.949, 5.603], [9.754, 5.168, 8.977], [0.123, 4.007, 5.804], [10.459, 4.409, 12.434], [6.287, 3.531, 11.802], [3.533, 6.143, 12.295], [7.72, 7.484, 10.423], [7.172, 8.71, 6.485], [8.994, 4.871, 11.986], [5.42, 3.022, 13.078], [8.358, 9.813, 6.116], [4.127, 9.036, 5.992], [3.829, 6.07, 5.91], [2.122, 2.226, 5.609], [4.928, 6.257, 11.481], [5.37, 1.068, 10.507], [5.762, 9.239, 5.819], [9.69, 8.757, 9.234], [7.024, 4.522, 19.567], [7.004, 3.117, 17.845], [1.778, 6.968, 17.328], [3.528, 9.464, 21.721], [0.026, 5.583, 23.201], [1.775, 1.627, 22.824], [3.606, 3.191, 17.952], [7.023, 4.22, 21.731], [5.33, 5.86, 19.072], [1.776, 6.88, 22.829], [8.766, 5.63, 21.249], [7.028, 8.028, 23.256], [8.764, 0.379, 21.238], [0.026, 8.025, 23.252], [5.172, 1.82, 17.412], [0.025, 4.217, 21.726], [-0.007, 4.802, 15.241], [0.146, 1.694, 19.169], [5.032, 0.513, 14.61], [5.278, 8.35, 21.44], [5.079, 9.8, 17.589], [1.774, 5.629, 21.246], [0.101, 7.027, 19.446], [0.004, 8.438, 17.963], [7.023, 2.775, 23.253], [7.025, 9.466, 21.721], [8.772, 3.104, 21.437], [8.865, 5.799, 19.026], [8.775, 8.35, 21.437], [0.024, 9.465, 21.722], [7.02, 0.333, 23.195], [0.051, 4.462, 19.514], [6.792, 8.587, 17.604], [6.926, 9.722, 19.478], [8.771, 1.629, 22.823], [5.274, 3.103, 21.44], [1.844, 0.533, 19.192], [5.277, 5.632, 21.247], [1.772, 4.168, 17.525], [7.344, 2.809, 15.708], [-0.134, 3.112, 17.794], [2.076, 0.83, 14.692], [3.527, 0.33, 23.194], [1.777, 3.1, 21.434], [0.026, 2.773, 23.246], [8.729, 0.479, 19.108], [5.273, 0.38, 21.236], [3.526, 8.024, 23.251], [6.96, 1.764, 19.343], [1.776, 8.35, 21.437], [7.195, 6.974, 18.838], [5.277, 6.879, 22.834], [3.497, 4.51, 19.55], [1.67, 3.527, 15.111], [5.273, 1.626, 22.824], [9.539, 6.752, 17.208], [5.301, 4.39, 17.687], [0.017, 0.332, 23.194], [5.231, 0.617, 19.179], [6.703, 8.777, 15.579], [1.76, 5.748, 19.105], [-0.037, 9.751, 19.602], [3.426, 6.968, 19.326], [8.706, 1.767, 17.57], [7.022, 5.583, 23.211], [8.774, 6.88, 22.833], [3.522, 2.772, 23.253], [3.526, 4.216, 21.728], [1.772, 0.377, 21.241], [10.335, 9.986, 13.099], [3.525, 5.582, 23.203], [3.582, 1.836, 19.533], [1.358, 9.514, 14.398], [3.56, 9.722, 19.599], [3.654, 2.183, 13.099], [3.468, 8.378, 17.853], [5.133, 7.263, 17.533], [0.243, 2.432, 15.948], [9.045, 1.823, 15.701], [7.78, 8.912, 12.611], [5.065, 8.851, 14.542], [3.588, 0.845, 16.03], [2.408, 5.474, 14.806], [1.766, 9.488, 17.835], [4.445, 7.009, 14.582], [8.727, 9.457, 17.694], [6.389, 1.904, 14.372], [0.572, 6.543, 15.71], [3.377, 9.26, 15.72], [2.374, 1.473, 17.467], [7.791, 3.834, 12.333], [0.232, 8.545, 15.726], [3.54, 2.904, 15.693]]}, "run_times": ["melt and quench of 2 cells with the learned potential PET-MAD, 64 runs (165 atoms): 2,043 to 7,352 s each on 4 vCPUs (AMD EPYC, Intel Xeon).", "r²SCAN relaxation, 126 runs (165 atoms): 115 to 735 s each on 16 vCPUs (AMD EPYC, Intel Xeon).", "HSE06 single point, 3 runs (165 atoms): 440 to 572 s each on 16 vCPUs (AMD EPYC)."]}